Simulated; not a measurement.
{"formula": "Mg3MnH7", "space_group": "P6_3/mmc", "property": "band gap under pressure", "method": {"name": "r²SCAN, from cells of slightly less and more volume with the shape and atoms relaxed, at 0 K", "program": "dft", "known_error": "In our tests of r²SCAN on nine mostly stiff crystals without moments, the gap's dE/d ln V was on average 1.0 eV from the measured one and its dE/dP 7 meV per GPa, though a soft crystal's error per GPa can be many times that."}, "notes": ["The remaining notes are on the crystal's structure and ground state.", "The gap in r²SCAN is typically 20 to 30% too narrow, by our tests."], "caution": "Some of these results are doubtful; see the notes after them.", "values": {"gap_slope_with_pressure_meV_per_GPa": 8.4, "gap_slope_with_log_volume_eV": -0.57, "least_direct_gap_slope_with_log_volume_eV": -0.57, "hydrostatic_bulk_modulus_GPa": 67.9}, "structure": {"cell": {"a": 4.646, "c": 10.197}, "sites": [["Mg", "2b", 0, 0, 0.25], ["Mg", "4f", "1/3", "2/3", 0.0655], ["Mn", "2a", 0, 0, 0], ["H", "2c", "1/3", "2/3", 0.25], ["H", "12k", 0.1633, 0.3266, 0.5932]], "relaxed_in": "r²SCAN", "starting_structure": "a calculated one from the Materials Project"}, "ground_state": {"method": "r²SCAN", "program": "dft", "energy_above_hull_meV_per_atom": 0, "band_gap_eV": 2.1, "magnetic_order": "none"}, "notes_on_the_results": {"notes": ["With 2% less and more volume (steps of 0.02 in ln V), and the shape and atoms relaxed, the pressure changes by +1.41 and −1.31 GPa, which is a bulk modulus of 67.9 GPa. Each 1% of volume changes a by 0.40% and c by 0.21%.", "The r²SCAN gap changes by +11 meV when squeezed and by −12 meV when stretched, so dE/d ln V is −0.57 eV and dE/dP is 8.4 meV per GPa.", "The gap stays direct, so the least direct gap has nearly the same slope.", "A slope of under 1 eV in the volume is within the method's error, so even its sign is unsure."]}, "run_times": {"this_property": ["r²SCAN relaxation in a fixed cell, 5 runs (22 atoms, 256 k-points): from 6 s (1 step) to 12 s (4 steps) on 16 vCPUs (AMD EPYC), summing to 43 s.", "r²SCAN single point with band energies, 3 runs (22 atoms, 75 k-points): from 11 s (bands at 40 k-points) to 12 s (bands at 26 k-points) on 4 vCPUs (AMD EPYC), summing to 35 s.", "Together these used 14 vCPU-minutes."]}}